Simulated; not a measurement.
{"property": "capture of carriers at a defect's level", "host": "wurtzite AlN", "formula": "AlN", "space_group": "P6_3mc", "defect": "O on a site of N next to Y on a site of Al", "symbol": "O_N–Y_Al", "level": "(0/-1)", "method": "Every value is calculated by DFT, and not measured, in our plane-wave PAW DFT code. Each is under its method's name: the screened hybrid HSE06; DD-r²SCAN, which is r²SCAN with a share of 1/ε∞ = 0.236 of unscreened exact exchange; the middle-range hybrid HISS; or plain r²SCAN, whose gap is too narrow. The cell has 160 sites, on r²SCAN's lattice, with one mean-value k-point and smooth cutoffs centred on 510 eV (HSE06 and HISS) and 540 eV (DD-r²SCAN and r²SCAN). Each charge's start came from a search of many sites, shapes and spins in r²SCAN and HSE06, on an earlier build. HSE06 relaxed those starts. To find two states that a downhill path joins, one charge's structure is then given the other charge and relaxed. Each method relaxed both states at those spins, and followed each along the line through the minima, with closed shells kept unpolarised. Lower electronic states were searched for at both minima's structures, and not at the other points. The points take a looser SCF tolerance than the default, which moved a test's energy by under 0.2 meV. Where the carrier leaves its orbital on the defect, the difference of the two curves is extended as a straight line. Levels have Kumagai and Oba's correction (Phys. Rev. B 89, 195205), and count from that method's own band edges. The ions beyond the cell are added, as a second vibration that a point charge displaces, to the relaxation energies, Huang–Rhys factors, light, barriers and cross-sections. Cross-sections follow Alkauskas, Yan and Van de Walle (Phys. Rev. B 90, 075202), on each method's anharmonic curves. All take HSE06's electron–phonon coupling with the bands within 26 meV of the edge, uncorrected for the cell's charge, and a point charge's Sommerfeld factor at HSE06's harmonic mean mass. That analysis is by our own code. There is no spin–orbit coupling, dispersion term, vibrational entropy or narrowing of the gap by vibrations.", "lab_check": {"result": "This kind missed most of the marks that were set before it was compared with measurements. Only its levels passed. The figures are HSE06's, mostly for Si, Ge and GaN, and no gate oxide or silicon nitride was checked.", "levels": "Passed in HSE06 and DD-r²SCAN, and missed in the other two. 55 of 57 were found, and missed by 0.13 eV on average (10% of the gap), and by up to 0.67. DD-r²SCAN's missed by 0.13, HISS's by 0.18 and r²SCAN's by 0.28. Differences within a host missed by 0.14 eV, which is 90% of their mean size, though those over 0.2 eV had the right sign in 93% of pairs. The only three in oxides (Ga₂O₃ and ZnO) were all about 0.4 eV too shallow (34 to 71% of their depth). HSE06's gaps of GaN and AlN are 8% too narrow, and the other hybrids' 5 to 16% too wide. Oxides' gaps may be further off.", "relaxation_energies": "Missed. 20 were too large by 0.17 eV on average (53% of the measured mean), as an offset and not a factor, and the other hybrids' were larger still. In GaN about 0.07 eV of that comes from how the measured ones are defined. Changes within a host were good to 28%, and those over 0.1 eV had the right sign in 96% of pairs. Ten phonon energies were 37% too low, largely as they leave out the ions beyond the cell.", "light": "Missed. All 16 energies were too low, by 0.45 eV on average (17%; DD-r²SCAN's missed by 12% and HISS's by 11%) and by up to 1.3 in ZnO, though changes over 0.2 eV within a host all had the right sign. Ten widths in GaN were within 11% on average, but their order was unreliable.", "cross_sections": "Missed badly. 30 of 44 got a value. The 16 that release under three times their relaxation energy were off by a median factor of 10, and by up to 10⁵. The other 14 were off by a median factor of about 6,000, and by up to 10¹⁰ or more, nearly all too low, as were all 7 at attractive centres.", "barriers": "Missed. The cross-sections' own had a value for only 11, which missed by 0.02 eV on average, or as much as their size. Of the 16 classical barriers on the curves, 8 were under 0.1 eV, and the rest were 0.12 to 2.3 eV. So a high barrier or a small cross-section here doesn't show that the real capture is slow."}, "known_error": "A random sample, of 69 levels of 25 defects, was repeated in HSE06 in a cell about twice as large, at one k-point. In gaps over 2 eV the levels moved by 0.3% of the gap on average, the relaxation energies by 1.5% of their mean and the barriers by 5% of theirs. In narrower gaps those were 1.3%, 7% and 27%, the last mostly in a few cases. Cross-sections typically moved under twofold, but at worst by over 10⁵ (in Ge). By the later, fuller set of those repeats, about one in nine distances between the minima, and one in seven Huang–Rhys factors, moved by 10% or more. Searching 26 crossings in all coordinates changed their barriers by about 20% of their mean, and lowered 5 by over 0.1 eV. In a small cell, VASP's HSE06 repeated 172 sums of the two relaxation energies to 0.3% of their mean in the wider gaps, and to 0.5% in the narrower. In one more it ended in another electronic state, and was 55% higher. A barrier that rests on an extended curve is rough. Searching 61 defects again, with three times the random moves, found a lower state at 7 of their 183 stable charges (4%).", "definitions": "Q is the mass-weighted distance along the straight line from the higher charge's minimum (x = 0) to the lower's (x = 1). A charge's relaxation energy is its energy at the other's structure above its own minimum. Its phonon energy is from the cell's curvature along Q about that minimum, and its Huang–Rhys factor counts the phonons in its relaxation. A barrier on the curves is the least classical energy at which the two states meet, with the carrier at its band's edge. Tunnelling or a crossing off the line can make a real activation energy far lower, and a repulsive centre's field adds to it. Marcus's is (released − λ)²/4λ, for the mean relaxation energy λ, where the two are within twofold. A capture is inverted if it releases more than the final charge's relaxation energy. Light's energies are vertical ones, between the level and that band's edge. They're given where they lie in the gap and both charges keep the carrier on the defect, and don't show that it glows. A width is at half height, for a Gaussian. It takes one vibration along the line for all those in the cell, and so is narrower than they would give wherever soft and stiff ones both take part. A cross-section is for direct capture by many phonons alone, into one final structure, and is the coefficient over √(3kT/m), with the density-of-states mass. It leaves out capture through excited or hydrogen-like states, other vibrations, Auger capture and light, so a real one can be far larger. The carrier is taken to be in its band, though many oxides trap holes by themselves. A host's atom between the sites, with an empty site beside it, has sometimes just swung aside by about 1 Å, with its bonds whole. A small v is a vacancy.", "notes_with_values_in_HSE06_unless_they_name_another_method": ["Some of these results are doubtful; see the notes after them."], "band_gap_eV": {"HSE06": 5.59, "DD-r²SCAN": 6.65, "HISS": 6.62, "r²SCAN": 4.91}, "level_above_valence_band_eV": {"HSE06": 5.12, "DD-r²SCAN": 5.78, "HISS": 5.72, "r²SCAN": 4.67}, "distance_between_the_minima_u½Å": {"HSE06": 4.22, "DD-r²SCAN": 4.15, "HISS": 4.16, "r²SCAN": 4.06}, "longest_move_of_an_atom_Å": {"HSE06": 0.84, "DD-r²SCAN": 0.81, "HISS": 0.83, "r²SCAN": 0.78}, "part_of_each_relaxation_energy_from_ions_beyond_the_cell_eV": 0.2, "states": [{"charge": 0, "net_spin_μB": 1, "structure_in_HSE06": "One Y lies on a 4-fold site of Al, with 4 N at 2.14 to 2.92 Å and 1 O at 2.22 Å. One O lies 0.47 Å from a 4-fold site of N, with 3 Al at 1.83 to 2.00 Å and 1 Y at 2.22 Å. Those two atoms are 2.22 Å apart.", "relaxation_energy_eV": {"HSE06": 1.74, "DD-r²SCAN": 1.75, "HISS": 1.77, "r²SCAN": 1.7}, "phonon_energy_meV": {"HSE06": 40, "DD-r²SCAN": 40, "HISS": 40, "r²SCAN": 40}, "Huang_Rhys_factor": {"HSE06": 40.0, "DD-r²SCAN": 40.0, "HISS": 41.0, "r²SCAN": 39.0}}, {"charge": -1, "net_spin_μB": 0, "structure_in_HSE06": "One Y lies on a 4-fold site of Al, with 1 O at 2.11 Å and 4 N at 2.17 to 3.05 Å. One O lies 0.97 Å from a 4-fold site of N, with 2 Al at 1.72 to 1.77 Å and 1 Y at 2.11 Å. Those two atoms are 2.11 Å apart.", "relaxation_energy_eV": {"HSE06": 1.25, "DD-r²SCAN": 1.37, "HISS": 1.45, "r²SCAN": 1.13}, "phonon_energy_meV": {"HSE06": 32, "DD-r²SCAN": 33, "HISS": 34, "r²SCAN": 32}, "Huang_Rhys_factor": {"HSE06": 35.0, "DD-r²SCAN": 37.0, "HISS": 39.0, "r²SCAN": 31.0}}], "electron_capture": {"reaction": "O_N–Y_Al(0) + e⁻ → O_N–Y_Al(-1)", "centre": "neutral", "energy_released_eV": {"HSE06": 0.48, "DD-r²SCAN": 0.87, "HISS": 0.89, "r²SCAN": 0.23}, "Marcus's_barrier_eV": {"HSE06": 0.17, "DD-r²SCAN": 0.08, "HISS": 0.08, "r²SCAN": 0.25}, "absorbed_light_that_frees_the_carrier_eV": {"HSE06": 2.22, "DD-r²SCAN": 2.62, "HISS": 2.66, "r²SCAN": 1.94}, "direct_multiphonon_cross_section_at_300_K_cm²": {"HSE06": 1.6e-17, "DD-r²SCAN": 3.9e-15, "HISS": 2.2e-15, "r²SCAN": 4.1e-19}, "its_range_among_the_hybrids_in_decades": 2.4, "in_HSE06": {"coupling_eV_per_u½Å": 0.093, "coupling_taken_at": "O_N–Y_Al(-1)", "Sommerfeld_factor_at_300_K": 1.0, "coefficient_at_300_K_cm³_per_s": 3.3e-10, "cross_section_cm²": {"150 K": 4.4e-20, "450 K": 1.7e-16}, "its_activation_energy_near_300_K_eV": 0.18}}, "hole_capture": {"reaction": "O_N–Y_Al(-1) + h⁺ → O_N–Y_Al(0)", "centre": "attractive", "energy_released_eV": {"HSE06": 5.12, "DD-r²SCAN": 5.78, "HISS": 5.72, "r²SCAN": 4.67}, "barrier_on_the_curves_eV": {"HSE06": "over 2.5", "DD-r²SCAN": "over 2.5", "HISS": "over 2.5", "r²SCAN": "over 2.5"}, "Marcus's_barrier_eV": {"HSE06": 2.19, "DD-r²SCAN": "over 2.5", "HISS": "over 2.5", "r²SCAN": 1.87}, "emitted_light_eV": {"HSE06": 3.38, "DD-r²SCAN": 4.03, "HISS": 3.95, "r²SCAN": 2.97}, "its_width_at_0_K_eV": {"HSE06": 0.55, "DD-r²SCAN": 0.56, "HISS": 0.56, "r²SCAN": 0.55}, "doubts_on_the_cross_section": "The coupling along the line is very weak, as it is where symmetry forbids it, so other vibrations, or a band just past the edge, may carry the capture. An attractive centre often captures much faster through its hydrogen-like states.", "direct_multiphonon_cross_section_at_300_K_cm²": {"HSE06": "under 1e-24", "DD-r²SCAN": "under 1e-24", "HISS": "under 1e-24", "r²SCAN": "under 1e-24"}, "in_HSE06": {"coupling_eV_per_u½Å": 0.0029, "coupling_taken_at": "O_N–Y_Al(-1)", "Sommerfeld_factor_at_300_K": 16.0}}, "agreement_between_methods": {"the_level_lies": {"in the gap's upper half": "HSE06, DD-r²SCAN, HISS and r²SCAN"}, "the_lower_barrier_on_the_curves_is": {"the electron's": "HSE06, DD-r²SCAN, HISS and r²SCAN"}, "the_electron's_capture_is": {"not inverted": "HSE06, DD-r²SCAN, HISS and r²SCAN"}, "the_hole's_capture_is": {"inverted": "HSE06, DD-r²SCAN, HISS and r²SCAN"}, "range_of_λ_among_the_hybrids_as_percent_of_its_mean": 7}, "atoms_in_HSE06": {"orbital_that_takes_the_carrier": "By Löwdin's projections at x = 0.5 and one k-point, which can make like atoms differ, it has 30% on Al3 (mostly p), 17% on Y1 (mostly d), 8% on N7 (mostly p), 8% on O1 (mostly p) and 6% on Al4 (mostly p), and 5% on the half of the atoms that is furthest from the defect.", "bonds_and_near_distances_that_change_most_Å_from_0_to_-1": ["Al3–O1 2.003 → 2.871", "N4–Y1 2.923 → 3.048", "Al2–O1 1.835 → 1.715", "Y1–O1 2.224 → 2.106", "Al1–N5 1.871 → 1.946", "Al3–N6 1.905 → 1.978"], "columns": "atom | place at x = 0, in Å from the defect's middle | move to x = 1, in Å | moments at x = 0 and 1, in μB | Bader charges likewise", "nearest_atoms": ["Y1 | 0.94 -0.44 0.39 | -0.03 0.05 0.00 | 0.26 0.00 | 1.85 1.93", "O1 | -0.94 0.44 -0.39 | 0.09 -0.75 -0.36 | 0.07 0.00 | -1.76 -1.71", "Al1 | -2.25 -0.54 0.43 | 0.12 0.03 0.03 | 0.01 0.00 | 2.49 2.47", "Al2 | -0.65 0.39 -2.20 | 0.02 -0.11 -0.15 | 0.01 0.00 | 2.50 2.50", "Al3 | -0.49 2.17 0.53 | -0.08 -0.01 0.16 | 0.20 0.00 | 2.16 1.32", "N1 | 2.77 0.48 -0.23 | 0.01 0.03 -0.01 | 0.01 0.00 | -2.36 -2.36", "N2 | 1.02 -0.55 2.59 | 0.00 0.02 0.01 | 0.02 0.00 | -2.39 -2.39", "N3 | 0.98 -2.57 -0.21 | 0.00 0.03 0.02 | 0.02 0.00 | -2.38 -2.37", "N4 | 0.97 -0.52 -2.53 | 0.08 -0.02 -0.12 | 0.00 0.00 | -2.48 -2.48", "N5 | -2.11 -2.32 -0.14 | -0.06 -0.06 0.06 | 0.00 0.00 | -2.48 -2.47", "Al4 | -0.54 0.41 2.99 | -0.04 0.04 -0.09 | 0.04 0.00 | 2.47 2.46", "N6 | 1.00 3.12 -0.17 | -0.01 -0.06 0.06 | 0.06 0.00 | -2.52 -2.49", "N7 | -0.59 2.22 2.43 | 0.02 0.12 0.15 | 0.07 0.00 | -2.52 -2.54"]}, "curves_in_HSE06": {"columns": "x | Q in u½Å | the cell's energy in eV above its own minimum, of O_N–Y_Al(0) | of O_N–Y_Al(-1). Brackets mark a point that the curve leaves out, as one charge's electrons are changing their state there or before it, and a dash one that wasn't obtained.", "points": ["-0.61 | -2.56 | 2.667 | –", "-0.48 | -2.05 | 1.456 | (2.663)", "-0.35 | -1.49 | 0.646 | 1.897", "-0.23 | -0.99 | 0.243 | 1.479", "0.00 | 0.00 | 0.000 | 1.050", "0.12 | 0.53 | 0.043 | 0.903", "0.25 | 1.06 | 0.149 | 0.753", "0.38 | 1.58 | 0.293 | 0.587", "0.50 | 2.11 | 0.468 | 0.414", "0.62 | 2.64 | 0.673 | 0.253", "0.75 | 3.17 | 0.916 | 0.120", "0.88 | 3.69 | 1.202 | 0.032", "1.00 | 4.22 | 1.539 | 0.000", "1.26 | 5.34 | 2.447 | 0.167", "1.49 | 6.31 | 3.489 | 0.623", "1.73 | 7.29 | 4.802 | 1.415", "1.96 | 8.29 | 6.445 | 2.612"]}, "host_crystal": {"primitive_cell_Å": ["3.1071 0.0000 0.0000", "-1.5536 2.6908 0.0000", "0.0000 0.0000 4.9789"], "supercell_matrix": [[-4, 0, 0], [1, -2, 2], [2, 5, 0]], "nearest_image_Å": 12.4, "means_over_directions_in_r²SCAN": {"optical_permittivity": 4.24, "static_permittivity": 8.23, "mean_longitudinal_optical_phonon_meV": 113}, "masses_of_one_band_and_valley_in_HSE06": {"electron": {"density_of_states": 0.3, "harmonic_mean": 0.3}, "hole": {"density_of_states": 1.6, "harmonic_mean": 0.64}}}, "notes_on_the_results": {"notes_with_values_in_HSE06_unless_they_name_another_method": ["O_N–Y_Al(0) is never the lowest charge (a negative U), by at least 0.01 eV: +1 and -1 are equal at 5.00 eV from the valence band's edge.", "This O_N–Y_Al(-1) lies 0.13 eV above the lowest that was found at that charge, and so is metastable. The level between the two charges' lowest states is at 4.99 eV from the valence band's edge.", "At the other charge's structure O_N–Y_Al(-1) has a lower electronic state than the one whose values are given: by 0.05 eV in HSE06 (net spin 0 μB), 0.15 eV in DD-r²SCAN (net spin 0 μB), 0.09 eV in HISS (net spin 0 μB) and 0.11 eV in r²SCAN (net spin 0 μB).", "In HSE06, DD-r²SCAN, HISS and r²SCAN an atom moves by over 0.6 Å, so one straight vibration describes the change only roughly."]}, "run_times": ["HSE06 relaxation and search for lower electronic states in our DFT code, 4 runs (160 atoms): 21 to 32 s each on one H100.", "HSE06 in our DFT code: both charges' relaxations, the points of both curves, and the searches for lower electronic states (160 atoms): 202 s on one H100.", "HSE06 relaxation of the perfect supercell, and band edges in the primitive cell, in our DFT code (160 atoms): 10 s on one H200.", "HSE06 electron–phonon couplings with the band edges in our DFT code (160 atoms): 110 s on one H100.", "DD-r²SCAN in our DFT code: both charges' relaxations, the points of both curves, and the searches for lower electronic states (160 atoms): 192 s on one H100.", "DD-r²SCAN relaxation of the perfect supercell, and band edges in the primitive cell, in our DFT code (160 atoms): 15 s on one H200.", "HISS in our DFT code: both charges' relaxations, the points of both curves, and the searches for lower electronic states (160 atoms): 218 s on one H100.", "HISS relaxation of the perfect supercell, and band edges in the primitive cell, in our DFT code (160 atoms): 26 s on one H200.", "r²SCAN in our DFT code: both charges' relaxations, the points of both curves, and the searches for lower electronic states (160 atoms): 745 s on 32 vCPUs (AMD EPYC 9755).", "r²SCAN relaxation of the perfect supercell, and band edges in the primitive cell, in our DFT code (160 atoms): 20 s on one H200."]}